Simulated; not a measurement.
{"formula": "Sr2CuF7", "space_group": "C2/c", "property": "Bader charges", "method": {"name": "r²SCAN, with Bader's analysis of the density", "program": "our DFT code", "known_error": "In our tests on over 100 crystals, our DFT code's and VASP's mean charges of an element differed by 0.01 e in the median, and by about 0.3 e at most, in perchlorates, where our DFT code's match a calculation with all the electrons."}, "notes": ["Sites are numbered by element in the order of the structure's list, and are given only where an element's atoms differ by 0.05 e or more.", "A Bader charge is not an oxidation state: in a salt it's usually smaller, and in an alloy it also counts how the atoms share the space.", "Our own script averages the atoms' charges, and gives any maximum of the density on a bond between two like atoms of a non-metal or metalloid to those atoms.", "The remaining notes are on the crystal's structure and ground state.", "In our tests on oxides and fluorides of Cu or Ag that is beyond divalent, the gap in r²SCAN was typically 45 to 65% narrower than HSE06's, which may itself be too wide."], "caution": "The crystal's structure or ground state is in some doubt; see the notes after the results.", "values": {"mean_charges_e": {"Sr": 1.73, "Cu": 1.61, "F": -0.72}, "charges_of_unlike_sites_e": {"F1": -0.84, "F2": -0.64, "F3": -0.64, "F4": -0.84}, "mean_basin_volumes_Å3": {"Sr": 16.6, "Cu": 9.6, "F": 15.4}}, "structure": {"cell": {"a": 12.108, "b": 8.027, "c": 6.413, "beta": 103.98}, "sites": [["Sr", "8f", 0.1633, 0.1568, 0.2419], ["Cu", "4e", 0, 0.7117, 0.25], ["F", "4e", 0, 0.9851, 0.25], ["F", "8f", 0.0259, 0.3001, 0.4893], ["F", "8f", 0.1463, 0.2928, 0.8744], ["F", "8f", 0.2399, 0.0878, 0.6085]], "relaxed_in": "r²SCAN", "starting_structure": "a calculated one from the Alexandria database"}, "ground_state": {"method": "r²SCAN", "program": "our DFT code", "energy_above_hull_meV_per_atom": 77, "magnetic_order": "none"}, "notes_on_the_results": {"notes": ["The remaining notes are on the crystal's structure and ground state.", "The crystal's relaxation moved far from the starting structure."]}, "run_times": {"this_property": ["Our DFT code, r²SCAN single point with Bader charges (20 atoms, 126 k-points): 14 s on 16 vCPUs (AMD EPYC)."]}}